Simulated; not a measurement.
{"formula": "Fr2AgCuF6", "space_group": "I4/mmm", "property": "electric field gradients and quadrupole couplings", "method": {"name": "r²SCAN", "program": "dft", "known_error": "In our tests on 74 crystals, none a known magnet or with a U, 83 quadrupole couplings lay typically 10% from the measured ones, but small ones can be far off, and in four salts with nearly degenerate d orbitals Fe's Mössbauer splittings were mostly 1.6 to 3 times too large."}, "notes": ["The gradients are for atoms at rest. Vzz is the tensor's principal value of largest size. A coupling is the size of eQVzz/h, for the isotope's tabulated quadrupole moment Q (Stone, IAEA, INDC(NDS)-0833, 2021). A site's number counts its element's sites in the structure's order.", "We haven't compared a gradient at Fr with measurement, so the known error doesn't cover it.", "The gradients are those of the magnetic state, whose order, uneven filling of the orbitals or slight distortion can give a site a gradient or an asymmetry that the structure's symmetry forbids. Where it makes a site's atoms differ, the largest is given. An NQR line leaves out the hyperfine field of that order, which would split it.", "The values leave out spin–orbit coupling.", "The remaining notes are on the crystal's structure and ground state.", "Nearly all the compounds of Fr from which the hull is built are copies of like elements' compounds, so a missing competing phase is likelier than usual.", "r²SCAN can choose the wrong magnetic order, or give one to a crystal that really has none."], "caution": "The crystal's structure or ground state is in some doubt; see the notes after the results.", "values": {"sites": {"Fr": {"Vzz_1e21_V_per_m2": 0.57, "asymmetry": 0.0}, "Ag": {"Vzz_1e21_V_per_m2": -1.05, "asymmetry": 0.0}, "Cu": {"Vzz_1e21_V_per_m2": 0.23, "asymmetry": 0.0, "Vzz_axis": "along c (towards a neighbouring F)", "isotope": "63Cu", "quadrupole_coupling_size_MHz": 1.24, "highest_NQR_line_MHz": 0.622}, "F1": {"Vzz_1e21_V_per_m2": 15.8, "asymmetry": 0.0}, "F2": {"Vzz_1e21_V_per_m2": 14.8, "asymmetry": 0.0}}}, "structure": {"cell": {"a": 6.299, "c": 8.596}, "sites": [["Fr", "4d", 0, 0.5, 0.25], ["Ag", "2a", 0, 0, 0], ["Cu", "2b", 0, 0, 0.5], ["F", "4e", 0, 0, 0.2715], ["F", "8h", 0.2832, 0.2832, 0]], "relaxed_in": "r²SCAN", "starting_structure": "a guess, made by putting other elements into another crystal's structure, with its cell estimated from like compounds, by learned potentials and a fit to DFT's volumes"}, "ground_state": {"method": "r²SCAN", "program": "dft", "energy_above_hull_meV_per_atom": 0, "magnetic_order": "antiferromagnetic"}, "notes_on_the_results": {"notes": ["By Löwdin's projections, Cu's d orbitals hold 8.88 electrons, and dxy + dx²−y² − (dxz + dyz)/2 − dz² is −0.03, with z along the axis of Vzz. These counts move charge from anions to cations, so they compare only between sites with like neighbours, and to about 0.03 electron. A positive imbalance makes Vzz more positive, but uneven p orbitals, which aren't counted, often outweigh it.", "The remaining notes are on the crystal's structure and ground state.", "Without a U, the gap in r²SCAN of a compound with moments on an open d shell can be several times too narrow."]}, "run_times": {"this_property": ["r²SCAN single point with electric field gradients (20 atoms, 256 k-points, spin-polarised): 24 s on 16 vCPUs (Intel Xeon).", "r²SCAN single point (20 atoms, 256 k-points, spin-polarised): 16 s on 16 vCPUs (AMD EPYC).", "Together these used 11 vCPU-minutes."]}}